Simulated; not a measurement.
{"formula": "Y2GaSn", "space_group": "Amm2", "property": "electric field gradients and quadrupole couplings", "method": {"name": "r²SCAN", "program": "dft", "known_error": "In our tests on 74 crystals, 83 quadrupole couplings of various elements lay typically 10% from the measured ones, and within 25% four times in five, though small ones can be far off."}, "notes": ["The gradients are for atoms at rest. Vzz is the tensor's principal value of largest size. A coupling is the size of eQVzz/h, for the isotope's tabulated quadrupole moment Q (Stone, IAEA, INDC(NDS)-0833, 2021). A site's number counts its element's sites in the structure's order.", "Spin–orbit coupling is left out, which can move the gradients at and beside Sn. In our tests it moved some heavy elements' by next to nothing, and Bi's in Bi₂Se₃ by over half."], "caution": "Some of these results are doubtful; see the notes after them.", "values": {"sites": {"Y1": {"Vzz_1e21_V_per_m2": 1.31, "asymmetry": 0.03}, "Y2": {"Vzz_1e21_V_per_m2": -1.79, "asymmetry": 0.54}, "Ga": {"Vzz_1e21_V_per_m2": -5.19, "asymmetry": 0.43, "Vzz_axis": "along b", "isotope": "69Ga", "quadrupole_coupling_size_MHz": 21.5, "highest_NQR_line_MHz": 11.1}, "Sn": {"Vzz_1e21_V_per_m2": -9.6, "asymmetry": 0.34}}}, "structure": {"cell": {"a": 4.145, "b": 4.467, "c": 11.115}, "sites": [["Y", "2a", 0, 0, 0], ["Y", "2b", 0.5, 0, 0.2783], ["Ga", "2a", 0, 0, 0.7294], ["Sn", "2b", 0.5, 0, 0.5631]], "relaxed_in": "r²SCAN", "starting_structure": "a calculated one from the Open Quantum Materials Database"}, "ground_state": {"method": "r²SCAN", "program": "dft", "energy_above_hull_meV_per_atom": 12, "magnetic_order": "none"}, "notes_on_the_results": {"notes": ["By Löwdin's projections, Ga's p orbital along the axis of Vzz holds 0.98 electrons, and the two across it 0.78 each on average. These counts move charge from anions to cations, so they compare only between sites with like neighbours, and to about 0.03 electron. In our tests an imbalance of under 0.2 electron followed the gradient poorly.", "At Y1, Y2 and Sn, a coarser mesh of k-points may change the gradient by up to a quarter, or by 0.04 × 10²¹ V/m² where it is small."]}, "run_times": {"this_property": ["r²SCAN single point with electric field gradients, 2 runs (4 atoms): 20 s (3,960 k-points) and 43 s (10,240 k-points) on 16 vCPUs (AMD EPYC).", "r²SCAN single point (4 atoms, 2,048 k-points): 48 s on 4 vCPUs (AMD EPYC).", "Together these used 20 vCPU-minutes."]}}